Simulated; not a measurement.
{"material": "amorphous Si₆₅Y₂₄Al₁₁ oxide", "nominal_atomic_percent": {"Al": 3.89, "O": 64.6, "Si": 23.01, "Y": 8.5}, "how_its_cells_were_made": "The learned potential PET-MAD-S 1.6 cooled 6 melts of about 98 atoms (starting temperature 3800 to 4200 K) at 84 to 91 K/ps, with its pressure corrected to DFT's, to 45% of their starting temperature, and then to 300 K in a few ps. VASP, in r²SCAN+rVV10 without spin, then relaxed each glass's atoms and volume at 0 K. Springs kept the hot anions from pairing. So fast a quench leaves more disorder than a real glass has, and the composition may really crystallise or unmix.", "cells": 6, "density": {"method": "The volume that VASP's r²SCAN+rVV10 gave after the learned potential's quench.", "known_error": "It was 4% from the measured density (root mean square) in 45 oxide glasses and dense films.", "g_per_cm3": 3.11}, "thermal_conductivity": {"method": "Calculated by the harmonic theory of Allen and Feldman, in r²SCAN+rVV10 without spin, by our plane-wave PAW DFT code. That relaxed each cell's atoms again at its volume, to 0.003 eV/Å, and found its force constants by perturbation theory, at 500 eV and Γ. They were interpolated to 4×4×4 wavevectors, with the long-ranged forces of the Born charges. A mode's diffusivity sums its couplings to the others by the heat flux, and we gave that sum's delta function a Gaussian's standard deviation of 1.4 to 1.5 meV, which is four spacings of the lower half of the modes. The modes have Bose–Einstein statistics, and the structure is frozen at every temperature. Anharmonicity, the long free paths of sound waves, any electrons' heat and a film's interfaces are left out.", "known_error": "It usually reads low, and it failed its check on films. For about 55 bulk oxide glasses at room temperature, it gave a median 0.8 of the measured value, and 0.65 to 1.1 for eight in ten. About a quarter of those were measured as diffusivities, which we multiplied by our own heat capacities. For 19 oxide and nitride films the median was 0.8 too, but that range was 0.5 to 1.6, and it predicted the changes between one laboratory's films no better than assuming none. In–Zn and In–Ga–Zn oxides read 0.45 to 0.75, and no oxide of Hf or Zr could be checked. Other temperatures are nearly unchecked, and the cold values can be much lower still, as Si₃N₄'s was at 100 K.", "numerical_tests": "In tests on three to fourteen oxide cells each, other k-points, a higher cutoff or HSE06 moved the value at 300 K by under 2%. Twice the atoms moved Al₂O₃'s by 2%, and SiO₂'s by −1 ± 8%. VASP's force constants, with our own sum, agreed within 3% in two cells.", "cautions": ["Some of these results are doubtful; see the notes after them."], "at_300_k_w_per_m_k": 0.803, "its_standard_error_over_the_cells": 0.01, "by_cell_at_300_k_w_per_m_k": {"1": 0.801, "2": 0.812, "3": 0.752, "4": 0.8, "5": 0.862, "6": 0.794}, "thermal_diffusivity_at_300_k_mm2_per_s": 0.411, "by_temperature_w_per_m_k": {"100 K": 0.411, "150 K": 0.564, "200 K": 0.671, "250 K": 0.747, "300 K": 0.803, "400 K": 0.881, "500 K": 0.929, "600 K": 0.96}, "notes_on_the_results": {"cautions": ["In cells 1 and 5, some interpolated modes away from Γ are imaginary, and are left out."]}}, "minimum_thermal_conductivity": {"method": "Cahill and Pohl's formula, for comparison, with the speeds of sound from Voigt's averages of VASP's r²SCAN+rVV10 elastic constants. For those a learned potential proposed how the ions follow a strain.", "known_error": "For about 75 oxides and nitrides, the value at 300 K was a median 1.0 times the measured one, and 0.7 to 1.6 for eight in ten. Such cells' Young's moduli average about a fifth under the measured ones, so the speeds are probably a tenth low.", "longitudinal_and_transverse_speeds_km_per_s": [5.59, 3.15], "at_300_k_w_per_m_k": 1.0, "at_high_temperature_w_per_m_k": 1.2}, "thermodynamics": {"method": "Our harmonic sums over the same r²SCAN+rVV10 modes of our DFT code, at constant volume.", "known_error": "They weren't checked against measurements. They leave out anharmonicity, expansion, the glass transition and the configurational entropy.", "heat_capacity_j_per_g_k": {"100 K": 0.239, "150 K": 0.368, "200 K": 0.473, "250 K": 0.559, "300 K": 0.629, "400 K": 0.732, "500 K": 0.8, "600 K": 0.846}, "vibrational_entropy_at_300_k_j_per_k_and_mole_of_atoms": 15.8, "zero_point_energy_mev_per_atom": 93.6}, "vibrations": {"method": "Our sums over the same harmonic r²SCAN+rVV10 modes and Allen–Feldman diffusivities of our DFT code, with the cells pooled. A participation ratio is 1 where all atoms share a mode's energy equally.", "known_error": "They weren't checked against measurements. In four cells of various glasses, VASP's wavenumbers agreed within about 5 cm⁻¹ (root mean square). So small a cell describes the lowest band poorly, and overstates a localised mode's participation ratio.", "columns": ["per cent of the modes", "their mean diffusivity in mm²/s", "per cent of the conductivity at 300 K", "their mean participation ratio at Γ", "per cent of the infrared intensity at Γ, by the Born charges of every cell"], "by_wavenumber_per_cm": {"0 to 100": [6.6, 0.772, 19.1, 0.33, 0.6], "100 to 200": [14.4, 0.551, 28.9, 0.38, 2.1], "200 to 300": [13.6, 0.418, 19.3, 0.44, 4.2], "300 to 400": [12.6, 0.348, 13.3, 0.43, 6.8], "400 to 500": [11.9, 0.31, 9.7, 0.43, 11.6], "500 to 600": [7.4, 0.228, 3.8, 0.34, 4.3], "600 to 700": [4.9, 0.205, 1.8, 0.28, 3.9], "700 to 800": [5.5, 0.178, 1.4, 0.23, 5.2], "800 to 900": [4.1, 0.084, 0.4, 0.12, 10.1], "900 to 1000": [6.1, 0.132, 0.7, 0.13, 19.7], "1000 to 1100": [7.8, 0.204, 1.0, 0.18, 20.2], "1100 to 1200": [4.1, 0.255, 0.5, 0.12, 10.0], "1200 to 1300": [0.8, 0.178, 0.1, 0.04, 1.5]}}, "dielectric_response": {"method": "Perturbation theory in r²SCAN+rVV10 by our DFT code, on a shifted 2×2×2 mesh, with the ions' part from the harmonic modes at Γ. One soft mode can dominate that part in a cell, so these are medians over every cell.", "known_error": "These weren't themselves checked against measurements. In 356 oxide cells both constants were a median 2% above those of a method in VASP, whose static constant erred by about 25% against measured oxides. That one was 1.6 to 1.8 times too high for five of nine films with much La or Zr, and only 0.4 to 0.6 of the four highest measured constants, those of Nb₂O₅, SrTa₂O₆, LaLuO₃ and a bismuth borate.", "electronic_dielectric_constant": 2.64, "static_dielectric_constant": 7.27, "mean_born_charges_e": {"Al": 2.79, "O": -1.79, "Si": 3.23, "Y": 3.57}}, "run_times": ["r²SCAN+rVV10 relaxation, perturbation theory with a field and Allen–Feldman sums in our DFT code, 6 runs (96 to 99 atoms): 349 to 478 s each on 16 vCPUs (AMD EPYC)."]}